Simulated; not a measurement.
{"formula": "PbI2", "space_group": "P6_3mc", "property": "band gap", "method": {"name": "HSE06, without phonons or spin–orbit coupling, but for the values that name the coupling", "program": "dft", "known_error": "In our tests on ten halides of Tl or Pb, HSE06 without spin–orbit coupling missed the measured gap by 0.3 eV on average, either way."}, "notes": ["The change that spin–orbit coupling makes to the gap is from HSE06 made self-consistent with it.", "In our tests on five halides of Tl or Pb, HSE06's gap with the coupling was 0.4 to 1.0 eV narrower than the measured one."], "structure": {"cell": {"a": 4.559, "c": 14.138}, "sites": [["Pb", "2b", "1/3", "2/3", 0], ["I", "2a", 0, 0, 0.1331], ["I", "2b", "1/3", "2/3", 0.3669]], "relaxed_in": "r²SCAN+rVV10", "starting_structure": "a measured one from the Crystallography Open Database"}, "values": {"band_gap_eV": 2.94, "gap_type": "direct", "valence_top_at": "Γ", "conduction_bottom_at": "Γ", "least_direct_gap_eV": 2.94, "band_gap_with_spin_orbit_eV": 2.05, "least_direct_gap_with_spin_orbit_eV": 2.05}, "measured": ["The measured band gap is 2.54 eV, at 1.5 K, taken here to be of the form with space group P6_3mc (quoted by Landolt–Börnstein).", "A measured gap includes the effects of vibrations and of spin–orbit coupling, which usually narrow it, and an optical one is lower again by the exciton's binding. Where the gap is indirect, a value that isn't said to be direct or indirect may be the lowest direct gap.", "Measured on PbI2 (P63mc): band gap 2.49 eV (nanostructure, 27 nm, 4 K, band-edge exciton photoluminescence peak wavelength).", "Measured on PbI2 (P63mc): band gap 2.44 eV (nanostructure, 27 nm, band-edge photoluminescence peak wavelength).", "Measured on PbI2 (P63mc): band gap 2.54 eV (nanostructure, 6 nm, 4 K, band-edge exciton photoluminescence peak wavelength).", "Measured on PbI2 (P63mc): band gap 2.39 eV (film, differential reflectance).", "Measured on PbI2 (P63mc): optical gap 2.55 eV (nanostructure, 4 nm, 4 K, exciton photoluminescence peak wavelength)."], "ground_state": {"method": "r²SCAN+rVV10", "program": "dft", "energy_above_hull_meV_per_atom": 0, "band_gap_eV": 2.59, "band_gap_with_spin_orbit_eV": 1.73, "magnetic_order": "none"}, "run_times": {"this_property": ["HSE06 single point with band energies (6 atoms, 50 k-points, bands at 3 k-points): 19 s on 16 vCPUs (AMD EPYC).", "HSE06 single point (6 atoms, 32 k-points): 9 s on 16 vCPUs (AMD EPYC).", "HSE06+SOC single point (6 atoms, 32 k-points): 73 s on 16 vCPUs (Intel Xeon).", "Together these used 27 vCPU-minutes."]}}